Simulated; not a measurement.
{"formula": "CaCu2SiSe4", "space_group": "I-42m", "property": "Pockels effect", "method": {"name": "r²SCAN perturbation theory for χ⁽²⁾, the Raman tensors, the Born charges and the vibrations at Γ, in a clamped cell at 0 K and at low optical frequency", "program": "The DFT code, with our own scripts for combining those by Veithen, Gonze and Ghosez's formula", "known_error": "In our tests on ten bulk crystals with gaps over 1.5 eV in r²SCAN, a main entry was typically 16% from the measured one and 0.6 to 1.3 times it, but three or four times off against films of AlN and GaN, and other entries were rougher."}, "notes": ["r is in Voigt's notation, with x, y and z along a, b and c. Symmetry gives the entries that aren't listed, and all change sign in the inverted crystal.", "Each largest value is over all polarisations of the light and directions of the field. The field's sense, which isn't given, is the one that makes r positive, and its parts' signs follow that.", "A field E changes the refractive index n by −n³rE/2.", "Copper's filled 3d levels lie too high in r²SCAN, which often makes the gap far too narrow, so the electrons' response may be several times too large.", "The remaining notes are on the crystal's structure and ground state.", "r²SCAN puts Cu's and Ag's filled d levels too high, so such a compound's gap is typically 0.6 to 1.1 eV too narrow, and can close."], "structure": {"cell": {"a": 6.155, "c": 9.747}, "sites": [["Ca", "2a", 0, 0, 0], ["Cu", "4d", 0, 0.5, 0.25], ["Si", "2b", 0, 0, 0.5], ["Se", "8i", 0.2103, 0.2103, 0.3605]], "relaxed_in": "r²SCAN", "starting_structure": "a calculated one from the Alexandria database"}, "values": {"largest_r_pm_per_V": 2.77, "largest_n3r_pm_per_V": 50.6, "largest_n3r_over_the_permittivity_along_the_field_pm_per_V": 5.12, "of_the_largest_r": {"light_polarised": "at θ = 47° from z and φ = 45° from x", "field": "at θ = 75° from z and φ = 45° from x", "electrons_part_pm_per_V": 1.61, "ions_part_pm_per_V": 1.16, "clamped_permittivity_along_the_field": 9.91, "vibrations_that_give_most": [{"frequency_cm-1": 185, "part_pm_per_V": 1.59, "kinetic_energy": "62% on Se, 27% on Cu and 11% on Ca"}, {"frequency_cm-1": 206, "part_pm_per_V": -0.4, "kinetic_energy": "64% on Ca and 31% on Se"}]}, "r_pm_per_V": {"r41": 2.68, "r63": 1.31}, "electrons_parts_pm_per_V": {"r41": 1.47, "r63": 1.4}, "ions_parts_pm_per_V": {"r41": 1.21, "r63": -0.09}, "refractive_indices_for_light_polarised": {"across c": 2.664, "along c": 2.603}}, "ground_state": {"method": "r²SCAN", "program": "dft", "energy_above_hull_meV_per_atom": 64, "magnetic_order": "none"}, "notes_on_the_results": {"notes": ["The electrons' response keeps r²SCAN's own gap, which is about 1.5 eV on its k-mesh, though a mesh can miss the band edges. The cell is clamped, as above its acoustic resonances, so the part that a piezoelectric strain adds is left out.", "The product n³r is largest for about the same light and field as r.", "The ratio of n³r to the clamped permittivity along the field is largest for about the same light and field as r."]}, "run_times": {"this_property": ["r²SCAN DFPT Raman tensors and χ⁽²⁾ with their ground state (8 atoms, 4×4×4 k-mesh, 7×7×7 k-mesh for the density and further k-points of its own for the field's response): 6.8 min on 16 vCPUs (Intel Xeon).", "r²SCAN DFPT Γ-point phonons, permittivity and Born charges with their ground state (8 atoms, 75 k-points, further k-points of its own for the field's response): 53 s on 16 vCPUs (Intel Xeon).", "Together these used 2.1 vCPU-hours."]}}